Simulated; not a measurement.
{"formula": "NaCaInBr6", "space_group": "P-31c", "property": "orbital make-up of the electronic states", "method": {"name": "r²SCAN+rVV10, with Löwdin's projections of the states", "program": "our DFT code", "known_error": "In our tests on 61 crystals, our DFT code and VASP agreed within 0.05 eV on a centre and 1 point on a share nine times in ten, but another choice of orbitals often changes a share by 10 to 60% of itself, and typically moves a centre by 0.1 eV, or by 0.3 for an early metal's d and 0.7 for a metal's p."}, "notes": ["Our DFT code projects the states on free atoms' orbitals, made orthogonal by Löwdin's method, and our own script averages over energy, so counts and shares are approximate.", "A shell's centre is the mean energy of the middle 80% of its filled states, over all its element's atoms, and its marks are the means around their 10% and 90% points. Its count includes its share of the bonds, so a formally empty shell has one too.", "Energies are from the valence-band top, and states are counted down to −17 eV. A shell may have gaps between its marks, so its centre is a mean and needn't be a level. Weight in a distant band can pull a mark far out, and the centre too.", "The shares of the highest filled and the lowest empty state are means over any states that are degenerate with them. Those within 0.3 eV can differ, since a flatter band nearby can outweigh that state.", "The rest of the states lies in shells that aren't named, such as most elements' outer s, or in no orbital, as between the atoms. Most metals' empty p shells aren't projected on, so their neighbours' counts and shares take in part of that weight.", "The empty d shell of Ca is projected on for the shares, and not for the counts.", "The d shell of Ca is wide enough to take in part of the neighbours' states, so its weight in the filled states can be too high.", "These states are calculated without spin–orbit coupling, which would split Br 4p and In 5p.", "The remaining notes are on the crystal's structure and ground state.", "The gap of a halide in r²SCAN+rVV10 is typically 25 to 35% too narrow, by our tests."], "values": {"filled_shells": {"In 5s": {"electrons_per_atom": 0.9, "centre_eV": -5.51, "lower_mark_eV": -13.5, "upper_mark_eV": -4.7}, "In 5p": {"electrons_per_atom": 1.5, "centre_eV": null, "lower_mark_eV": null, "upper_mark_eV": -2.1}, "Br 4p": {"electrons_per_atom": 5.5, "centre_eV": -1.24, "lower_mark_eV": -2.8, "upper_mark_eV": -0.3}}, "shares_within_0.3_eV_of_the_valence_band_top_percent": {"Br 4p": 99, "Ca 3d": 1, "the rest": 1}, "shares_within_0.3_eV_of_the_conduction_band_bottom_percent": {"In 5s": 46, "Br 4p": 35, "Ca 3d": 4, "the rest": 15}, "shares_of_the_highest_filled_state_percent": {"Br 4p": 100}, "shares_of_the_lowest_empty_state_percent": {"In 5s": 42, "Br 4p": 28, "Ca 3d": 3, "the rest": 28}}, "structure": {"cell": {"a": 7.073, "c": 12.761}, "sites": [["Na", "2b", 0, 0, 0], ["Ca", "2c", "1/3", "2/3", 0.25], ["In", "2d", "2/3", "1/3", 0.25], ["Br", "12i", 0.0202, 0.3607, 0.6272]], "relaxed_in": "r²SCAN+rVV10", "starting_structure": "a calculated one from the Alexandria database"}, "ground_state": {"method": "r²SCAN+rVV10", "program": "our DFT code", "energy_above_hull_meV_per_atom": 14, "magnetic_order": "none"}, "notes_on_the_results": {"notes": ["Part of In 5p lies far down, among the s bands, which pull its lower mark down to −13.6 eV, and can pull its centre too, which comes out at −6.15 eV, so neither is given as a value."]}, "run_times": {"this_property": ["Our DFT code, r²SCAN+rVV10 single point with density of states, 2 runs (18 atoms, 48 k-points, 405-point k-mesh for the density of states): 26 to 36 s each on 16 vCPUs (Intel Xeon).", "Of these, the runs added for the analysis of the shells (methods run: r²SCAN+rVV10) used 9.6 vCPU-minutes.", "Of these, the runs added for the analysis of the band edges (methods run: r²SCAN+rVV10) used 6.9 vCPU-minutes.", "A calculation may also rest on runs that weren't added for it."]}}